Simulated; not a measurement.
{"material": "amorphous CaGeO₃ on 4H-SiC", "family": "amorphous insulators on GaN and silicon carbide", "design": {"channel": "4H-SiC", "host": "Ca", "guest": "Ge", "share": 0.5, "nitrogen": 0}, "what": "one periodic stack of amorphous CaGeO₃ and 4H-SiC(0001), with two interfaces", "formula": "Ca21C120Ge21H24O75Si120", "method": "Quenched from the melt with the learned potential PET-MAD, and partly relaxed in r²SCAN with the channel's inner planes held. The barriers use this stack's line-up, HSE06 edges for the channel, and dielectric-dependent PBE0 edges for the vibrating glass. The channel is two mirrored halves, whose backs are capped with hydrogen and face each other across a gap.", "check_against_measurements": {"summary": "Barriers for holes were compared with 18 photoemission values from three groups, mostly of simple oxides on GaN. A change of insulator within one group's values was 0.63 eV off, against 1.03 eV for predicting no change, but among the metal oxides alone it was hardly better than predicting no change. Barriers for electrons failed the same check (1.6 eV off, no better than no change), and oxynitrides, the interface's own dipole and the other properties are unchecked.", "properties": {"barrier for holes": {"bar": "missed, with an error in a change of 0.63 eV, where 0.5 was allowed and predicting no change gives 1.03", "least_change_taken_as_resolved": "0.65 eV"}}, "failed": {"barrier for electrons": "an error in a change of 1.63 eV, against a bar of 0.50 and 1.60 for predicting no change"}}, "known_limit": "Against 12 measured cases on GaN and SiC, ten of this method's conduction edges were within about 0.8 eV, as often high as low. MgO's was about 3 eV too low, and that of an oxide of Al and Ti 1.5 eV too high. So a change in the barrier for electrons between insulators was no better than predicting none.", "caveats": ["By our own rule, a cell is partly crystallised if its cations' strongest Bragg peak is over half a perfect crystal's. Glassy ones have 0.15 to 0.4 of it, and some lie between.", "The hybrid's gaps of these glasses can miss those of real films by about 2 eV either way. Silica's is 9.9 eV against a measured 8.9 (Afanas'ev and Stesmans, 2000), and MgO's barriers on GaN are 2.3 eV for holes and 0.1 for electrons, against a measured 1.2 and 2.8 (Supardan and colleagues, 2019)."], "quench_ps": 13.8, "partly_crystallised": false, "strongest_bragg_peak_of_the_cations": 0.206, "barriers_ev": {"electrons": 0.751, "holes": 2.171}, "r2scan_gap_at_one_k_point_ev": 0.019, "largest_force_left_ev_angstrom": 0.13, "structure_from_learned_potential": {"lattice_angstrom": [[9.228, 5.328, 0.0], [-9.228, 5.328, 0.0], [0.0, 0.0, 46.942]], "sites_fractional": [["Si", 0.0009, 0.4995, 0.5826], ["Si", 0.1621, 0.8282, 0.5816], ["Si", 0.9992, 0.9935, 0.5827], ["Si", 0.1671, 0.3321, 0.5849], ["Si", 0.3374, 0.6706, 0.5856], ["Si", 0.331, 0.1613, 0.5856], ["Si", 0.4991, 0.5009, 0.5862], ["Si", 0.6719, 0.8443, 0.5849], ["Si", 0.5017, 0.0038, 0.5845], ["Si", 0.6724, 0.3379, 0.5847], ["Si", 0.8312, 0.6692, 0.582], ["Si", 0.8339, 0.1684, 0.5835], ["C", 0.1684, 0.6647, 0.57], ["C", 0.3313, 0.9973, 0.5703], ["C", 0.1666, 0.1647, 0.5708], ["C", 0.3338, 0.5009, 0.5713], ["C", 0.5032, 0.8368, 0.5709], ["C", 0.5011, 0.3329, 0.5722], ["C", 0.6645, 0.6708, 0.5712], ["C", 0.8363, 0.0034, 0.57], ["C", 0.669, 0.1709, 0.5704], ["C", 0.8346, 0.5023, 0.5699], ["C", 0.9985, 0.8302, 0.5681], ["C", 0.0005, 0.3329, 0.5702], ["Si", 0.1674, 0.6661, 0.5301], ["Si", 0.3331, 0.9998, 0.5304], ["Si", 0.167, 0.1666, 0.5307], ["Si", 0.3336, 0.5003, 0.5311], ["Si", 0.5005, 0.8336, 0.5308], ["Si", 0.4999, 0.333, 0.5313], ["Si", 0.6654, 0.6676, 0.5307], ["Si", 0.8335, 0.0005, 0.5301], ["Si", 0.6668, 0.1676, 0.5304], ["Si", 0.8332, 0.5, 0.53], ["Si", 0.9998, 0.8329, 0.5291], ["Si", 0.0002, 0.333, 0.5303], ["C", 0.1667, 0.5, 0.5169], ["C", 0.3333, 0.8333, 0.5169], ["C", 0.1667, 1.0, 0.5169], ["C", 0.3333, 0.3333, 0.5169], ["C", 0.5, 0.6667, 0.5169], ["C", 0.5, 0.1667, 0.5169], ["C", 0.6667, 0.5, 0.5169], ["C", 0.8333, 0.8333, 0.5169], ["C", 0.6667, 1.0, 0.5169], ["C", 0.8333, 0.3333, 0.5169], ["C", 0.0, 0.6667, 0.5169], ["C", 0.0, 0.1667, 0.5169], ["Si", 0.1667, 0.5, 0.4765], ["Si", 0.3333, 0.8333, 0.4765], ["Si", 0.1667, 1.0, 0.4765], ["Si", 0.3333, 0.3333, 0.4765], ["Si", 0.5, 0.6667, 0.4765], ["Si", 0.5, 0.1667, 0.4765], ["Si", 0.6667, 0.5, 0.4765], ["Si", 0.8333, 0.8333, 0.4765], ["Si", 0.6667, 1.0, 0.4765], ["Si", 0.8333, 0.3333, 0.4765], ["Si", 0.0, 0.6667, 0.4765], ["Si", 0.0, 0.1667, 0.4765], ["C", 0.1667, 0.6667, 0.4631], ["C", 0.3333, 0.0, 0.4631], ["C", 0.1667, 0.1667, 0.4631], ["C", 0.3333, 0.5, 0.4631], ["C", 0.5, 0.8333, 0.4631], ["C", 0.5, 0.3333, 0.4631], ["C", 0.6667, 0.6667, 0.4631], ["C", 0.8333, 0.0, 0.4631], ["C", 0.6667, 0.1667, 0.4631], ["C", 0.8333, 0.5, 0.4631], ["C", 0.0, 0.8333, 0.4631], ["C", 0.0, 0.3333, 0.4631], ["Si", 0.1667, 0.6667, 0.4229], ["Si", 0.3333, 0.0, 0.4229], ["Si", 0.1667, 0.1667, 0.4229], ["Si", 0.3333, 0.5, 0.4229], ["Si", 0.5, 0.8333, 0.4229], ["Si", 0.5, 0.3333, 0.4229], ["Si", 0.6667, 0.6667, 0.4229], ["Si", 0.8333, 0.0, 0.4229], ["Si", 0.6667, 0.1667, 0.4229], ["Si", 0.8333, 0.5, 0.4229], ["Si", 0.0, 0.8333, 0.4229], ["Si", 0.0, 0.3333, 0.4229], ["C", 1.0, 0.5, 0.4096], ["C", 0.1667, 0.8333, 0.4096], ["C", 0.0, 0.0, 0.4096], ["C", 0.1667, 0.3333, 0.4096], ["C", 0.3333, 0.6667, 0.4096], ["C", 0.3333, 0.1667, 0.4096], ["C", 0.5, 0.5, 0.4096], ["C", 0.6667, 0.8333, 0.4096], ["C", 0.5, 1.0, 0.4096], ["C", 0.6667, 0.3333, 0.4096], ["C", 0.8333, 0.6667, 0.4096], ["C", 0.8333, 0.1667, 0.4096], ["Si", 1.0, 0.5, 0.3692], ["Si", 0.1667, 0.8333, 0.3692], ["Si", 0.0, 0.0, 0.3692], ["Si", 0.1667, 0.3333, 0.3692], ["Si", 0.3333, 0.6667, 0.3692], ["Si", 0.3333, 0.1667, 0.3692], ["Si", 0.5, 0.5, 0.3692], ["Si", 0.6667, 0.8333, 0.3692], ["Si", 0.5, 1.0, 0.3692], ["Si", 0.6667, 0.3333, 0.3692], ["Si", 0.8333, 0.6667, 0.3692], ["Si", 0.8333, 0.1667, 0.3692], ["C", 0.1667, 0.6667, 0.3558], ["C", 0.3333, 0.0, 0.3558], ["C", 0.1667, 0.1667, 0.3558], ["C", 0.3333, 0.5, 0.3558], ["C", 0.5, 0.8333, 0.3558], ["C", 0.5, 0.3333, 0.3558], ["C", 0.6667, 0.6667, 0.3558], ["C", 0.8333, 0.0, 0.3558], ["C", 0.6667, 0.1667, 0.3558], ["C", 0.8333, 0.5, 0.3558], ["C", 0.0, 0.8333, 0.3558], ["C", 0.0, 0.3333, 0.3558], ["H", 0.1667, 0.6667, 0.333], ["H", 0.3333, 0.0, 0.333], ["H", 0.1667, 0.1667, 0.333], ["H", 0.3333, 0.5, 0.333], ["H", 0.5, 0.8333, 0.333], ["H", 0.5, 0.3333, 0.333], ["H", 0.6667, 0.6667, 0.333], ["H", 0.8333, 0.0, 0.333], ["H", 0.6667, 0.1667, 0.333], ["H", 0.8333, 0.5, 0.333], ["H", 0.0, 0.8333, 0.333], ["H", 0.0, 0.3333, 0.333], ["Si", 0.999, 0.5068, 0.9984], ["Si", 0.166, 0.836, 0.9974], ["Si", 0.0007, 0.9994, 0.9979], ["Si", 0.1666, 0.3344, 0.9985], ["Si", 0.3315, 0.6677, 0.9975], ["Si", 0.3347, 0.1717, 0.9999], ["Si", 0.4992, 0.5035, 0.0009], ["Si", 0.6671, 0.8394, 0.9998], ["Si", 0.4988, 0.0035, 0.0009], ["Si", 0.6693, 0.3381, 0.0012], ["Si", 0.8315, 0.6695, 0.9976], ["Si", 0.8377, 0.1722, 0.0014], ["C", 0.1681, 0.6709, 0.0126], ["C", 0.3331, 0.0037, 0.0127], ["C", 0.1674, 0.1683, 0.0129], ["C", 0.3325, 0.5022, 0.0131], ["C", 0.4989, 0.836, 0.013], ["C", 0.5006, 0.3368, 0.0141], ["C", 0.6655, 0.6718, 0.0127], ["C", 0.8343, 0.0026, 0.0134], ["C", 0.6675, 0.1691, 0.014], ["C", 0.8329, 0.5039, 0.0136], ["C", 0.9998, 0.8338, 0.0127], ["C", 0.0017, 0.3387, 0.0131], ["Si", 0.1668, 0.6675, 0.0526], ["Si", 0.3325, 0.0001, 0.0532], ["Si", 0.1667, 0.1667, 0.053], ["Si", 0.3327, 0.5004, 0.0531], ["Si", 0.4994, 0.8332, 0.0532], ["Si", 0.4998, 0.3339, 0.0539], ["Si", 0.6669, 0.668, 0.0532], ["Si", 0.8338, 1.0, 0.0534], ["Si", 0.667, 0.1671, 0.0539], ["Si", 0.8339, 0.5014, 0.0533], ["Si", 0.0001, 0.833, 0.0526], ["Si", 0.0007, 0.3347, 0.0532], ["C", 0.1667, 0.5, 0.0669], ["C", 0.3333, 0.8333, 0.0669], ["C", 0.1667, 1.0, 0.0669], ["C", 0.3333, 0.3333, 0.0669], ["C", 0.5, 0.6667, 0.0669], ["C", 0.5, 0.1667, 0.0669], ["C", 0.6667, 0.5, 0.0669], ["C", 0.8333, 0.8333, 0.0669], ["C", 0.6667, 1.0, 0.0669], ["C", 0.8333, 0.3333, 0.0669], ["C", 0.0, 0.6667, 0.0669], ["C", 0.0, 0.1667, 0.0669], ["Si", 0.1667, 0.5, 0.1073], ["Si", 0.3333, 0.8333, 0.1073], ["Si", 0.1667, 1.0, 0.1073], ["Si", 0.3333, 0.3333, 0.1073], ["Si", 0.5, 0.6667, 0.1073], ["Si", 0.5, 0.1667, 0.1073], ["Si", 0.6667, 0.5, 0.1073], ["Si", 0.8333, 0.8333, 0.1073], ["Si", 0.6667, 1.0, 0.1073], ["Si", 0.8333, 0.3333, 0.1073], ["Si", 0.0, 0.6667, 0.1073], ["Si", 0.0, 0.1667, 0.1073], ["C", 0.1667, 0.6667, 0.1207], ["C", 0.3333, 0.0, 0.1207], ["C", 0.1667, 0.1667, 0.1207], ["C", 0.3333, 0.5, 0.1207], ["C", 0.5, 0.8333, 0.1207], ["C", 0.5, 0.3333, 0.1207], ["C", 0.6667, 0.6667, 0.1207], ["C", 0.8333, 0.0, 0.1207], ["C", 0.6667, 0.1667, 0.1207], ["C", 0.8333, 0.5, 0.1207], ["C", 0.0, 0.8333, 0.1207], ["C", 0.0, 0.3333, 0.1207], ["Si", 0.1667, 0.6667, 0.1609], ["Si", 0.3333, 0.0, 0.1609], ["Si", 0.1667, 0.1667, 0.1609], ["Si", 0.3333, 0.5, 0.1609], ["Si", 0.5, 0.8333, 0.1609], ["Si", 0.5, 0.3333, 0.1609], ["Si", 0.6667, 0.6667, 0.1609], ["Si", 0.8333, 0.0, 0.1609], ["Si", 0.6667, 0.1667, 0.1609], ["Si", 0.8333, 0.5, 0.1609], ["Si", 0.0, 0.8333, 0.1609], ["Si", 0.0, 0.3333, 0.1609], ["C", 1.0, 0.5, 0.1742], ["C", 0.1667, 0.8333, 0.1742], ["C", 0.0, 0.0, 0.1742], ["C", 0.1667, 0.3333, 0.1742], ["C", 0.3333, 0.6667, 0.1742], ["C", 0.3333, 0.1667, 0.1742], ["C", 0.5, 0.5, 0.1742], ["C", 0.6667, 0.8333, 0.1742], ["C", 0.5, 1.0, 0.1742], ["C", 0.6667, 0.3333, 0.1742], ["C", 0.8333, 0.6667, 0.1742], ["C", 0.8333, 0.1667, 0.1742], ["Si", 1.0, 0.5, 0.2145], ["Si", 0.1667, 0.8333, 0.2145], ["Si", 0.0, 0.0, 0.2145], ["Si", 0.1667, 0.3333, 0.2145], ["Si", 0.3333, 0.6667, 0.2145], ["Si", 0.3333, 0.1667, 0.2145], ["Si", 0.5, 0.5, 0.2145], ["Si", 0.6667, 0.8333, 0.2145], ["Si", 0.5, 1.0, 0.2145], ["Si", 0.6667, 0.3333, 0.2145], ["Si", 0.8333, 0.6667, 0.2145], ["Si", 0.8333, 0.1667, 0.2145], ["C", 0.1667, 0.6667, 0.228], ["C", 0.3333, 0.0, 0.228], ["C", 0.1667, 0.1667, 0.228], ["C", 0.3333, 0.5, 0.228], ["C", 0.5, 0.8333, 0.228], ["C", 0.5, 0.3333, 0.228], ["C", 0.6667, 0.6667, 0.228], ["C", 0.8333, 0.0, 0.228], ["C", 0.6667, 0.1667, 0.228], ["C", 0.8333, 0.5, 0.228], ["C", 0.0, 0.8333, 0.228], ["C", 0.0, 0.3333, 0.228], ["H", 0.1667, 0.6667, 0.2508], ["H", 0.3333, 0.0, 0.2508], ["H", 0.1667, 0.1667, 0.2508], ["H", 0.3333, 0.5, 0.2508], ["H", 0.5, 0.8333, 0.2508], ["H", 0.5, 0.3333, 0.2508], ["H", 0.6667, 0.6667, 0.2508], ["H", 0.8333, 0.0, 0.2508], ["H", 0.6667, 0.1667, 0.2508], ["H", 0.8333, 0.5, 0.2508], ["H", 0.0, 0.8333, 0.2508], ["H", 0.0, 0.3333, 0.2508], ["O", 0.6616, 0.0461, 0.9159], ["Ge", 0.6344, 0.5721, 0.7057], ["Ge", 0.9001, 0.5929, 0.8703], ["Ge", 0.7122, 0.5587, 0.7716], ["Ge", 0.8539, 0.4452, 0.6434], ["O", 0.5075, 0.0153, 0.6181], ["O", 0.1323, 0.2266, 0.8515], ["O", 0.5283, 0.3513, 0.9147], ["O", 0.7657, 0.1679, 0.8619], ["O", 0.519, 0.4529, 0.7779], ["O", 0.1604, 0.326, 0.619], ["Ca", 0.9526, 0.8974, 0.7044], ["O", 0.0401, 0.6947, 0.8436], ["O", 0.0808, 0.5052, 0.7862], ["Ge", 0.8967, 0.384, 0.7775], ["Ca", 0.985, 0.6874, 0.9343], ["Ca", 0.4978, 0.4669, 0.8789], ["O", 0.0781, 0.9077, 0.6644], ["O", 0.8526, 0.3347, 0.67], ["Ge", 0.1744, 0.6555, 0.7628], ["O", 0.8221, 0.2413, 0.8016], ["O", 0.6609, 0.8581, 0.9637], ["O", 0.9359, 0.6211, 0.6596], ["O", 0.3565, 0.1884, 0.9641], ["O", 0.4859, 0.0845, 0.8006], ["Ca", 0.4975, 0.3248, 0.6487], ["O", 0.4378, 0.2473, 0.734], ["O", 0.3367, 0.6623, 0.9634], ["O", 0.9862, 0.2774, 0.9068], ["O", 0.3109, 0.6477, 0.7422], ["O", 0.4702, 0.5212, 0.7241], ["Ge", 0.3025, 0.342, 0.8207], ["O", 0.6957, 0.36, 0.6204], ["Ca", 0.3446, 0.0226, 0.7587], ["O", 0.2311, 0.1159, 0.9009], ["O", 0.3531, 0.8436, 0.8429], ["O", 0.658, 0.3328, 0.9664], ["O", 0.8226, 0.8678, 0.8426], ["Ge", 0.2305, 0.1419, 0.8651], ["O", 0.7559, 0.59, 0.7349], ["Ca", 0.1641, 0.4555, 0.8706], ["O", 0.9009, 0.7423, 0.8901], ["Ge", 0.9857, 0.7871, 0.6373], ["Ca", 0.0882, 0.1567, 0.9305], ["Ca", 0.3275, 0.0027, 0.9296], ["O", 0.6459, 0.4472, 0.6845], ["O", 0.9865, 0.5338, 0.8932], ["O", 0.8284, 0.1672, 0.966], ["Ge", 0.399, 0.3784, 0.7484], ["O", 0.1095, 0.5075, 0.6962], ["O", 0.9991, 0.9998, 0.9643], ["Ge", 0.7626, 0.0341, 0.6448], ["Ge", 0.8019, 0.8283, 0.8793], ["O", 0.5037, 0.5042, 0.6204], ["O", 0.2794, 0.8114, 0.7844], ["Ca", 0.5984, 0.7047, 0.8222], ["O", 0.6907, 0.8755, 0.6203], ["O", 0.955, 0.0713, 0.7326], ["O", 0.7674, 0.7142, 0.7903], ["O", 0.8186, 0.6655, 0.9641], ["Ca", 0.653, 0.2688, 0.8308], ["Ge", 0.5125, 0.9836, 0.6972], ["Ca", 0.9632, 0.2534, 0.7049], ["Ge", 0.2013, 0.8361, 0.8603], ["O", 0.1631, 0.3314, 0.9645], ["O", 0.1701, 0.976, 0.8465], ["O", 0.2999, 0.2524, 0.6792], ["O", 0.1381, 0.8073, 0.6163], ["O", 0.5706, 0.0202, 0.7314], ["O", 0.34, 0.6795, 0.6199], ["Ge", 0.0724, 0.112, 0.7623], ["Ge", 0.5182, 0.3486, 0.9502], ["O", 0.8795, 0.003, 0.8951], ["O", 0.3414, 0.8207, 0.693], ["O", 0.3231, 0.1479, 0.6199], ["O", 0.4534, 0.1042, 0.6827], ["O", 0.7125, 0.7399, 0.6895], ["O", 0.8293, 0.674, 0.6168], ["Ca", 0.1798, 0.4998, 0.6478], ["O", 0.397, 0.2653, 0.848], ["O", 0.3799, 0.5126, 0.839], ["O", 0.7787, 0.4529, 0.7866], ["O", 0.9052, 0.0748, 0.668], ["Ca", 0.9004, 0.5127, 0.7088], ["O", 0.1519, 0.0183, 0.7761], ["Ge", 0.8229, 0.1396, 0.8943], ["O", 0.1761, 0.8477, 0.9631], ["Ca", 0.4942, 0.6572, 0.9314], ["O", 0.5743, 0.8782, 0.8016], ["O", 0.3732, 0.5922, 0.6788], ["O", 0.9962, 0.4907, 0.6177], ["Ca", 0.989, 0.865, 0.8094], ["O", 0.9964, 0.518, 0.9646], ["Ca", 0.736, 0.0514, 0.7664], ["Ge", 0.3334, 0.1499, 0.7027], ["O", 0.5101, 0.0105, 0.9651], ["O", 0.732, 0.4888, 0.8547], ["O", 0.3136, 0.4979, 0.9044], ["Ca", 0.8945, 0.1126, 0.8315], ["O", 0.5016, 0.4933, 0.9654], ["O", 0.8299, 0.1705, 0.6186], ["O", 0.8715, 0.3207, 0.7425], ["O", 0.0516, 0.6737, 0.7426], ["Ca", 0.3248, 0.923, 0.6467], ["Ge", 0.6723, 0.0229, 0.9519], ["Ca", 0.553, 0.693, 0.6505], ["O", 0.2109, 0.2979, 0.7522], ["Ca", 0.1275, 0.1352, 0.6461], ["O", 0.2256, 0.8327, 0.8961], ["Ca", 0.136, 0.4813, 0.9354], ["Ge", 0.43, 0.9058, 0.8089], ["O", 0.9875, 0.9585, 0.6164], ["Ge", 0.2887, 0.6367, 0.7049], ["O", 0.6071, 0.9622, 0.6678], ["O", 0.1966, 0.0009, 0.7185], ["O", 0.9427, 0.0692, 0.7891], ["O", 0.6224, 0.7126, 0.8874]]}, "structure_after_r2scan": {"lattice_angstrom": [[9.228, 5.328, 0.0], [-9.228, 5.328, 0.0], [0.0, 0.0, 46.942]], "sites_fractional": [["Si", 0.9994, 0.4973, 0.5828], ["Si", 0.1619, 0.8273, 0.5818], ["Si", 0.9981, 0.9913, 0.5829], ["Si", 0.1661, 0.33, 0.5852], ["Si", 0.3357, 0.6689, 0.5861], ["Si", 0.3309, 0.1609, 0.5856], ["Si", 0.4988, 0.4993, 0.5865], ["Si", 0.6704, 0.8403, 0.5847], ["Si", 0.5026, 0.0031, 0.5847], ["Si", 0.6714, 0.3364, 0.5848], ["Si", 0.8309, 0.6671, 0.5823], ["Si", 0.8329, 0.1656, 0.5836], ["C", 0.1672, 0.6628, 0.5703], ["C", 0.3311, 0.9958, 0.5706], ["C", 0.1652, 0.1627, 0.5709], ["C", 0.3325, 0.4989, 0.5717], ["C", 0.5011, 0.8338, 0.5711], ["C", 0.5001, 0.3313, 0.5723], ["C", 0.6634, 0.6677, 0.5713], ["C", 0.8348, 0.0006, 0.5701], ["C", 0.6681, 0.1691, 0.5705], ["C", 0.8335, 0.5003, 0.5701], ["C", 0.9978, 0.8284, 0.5683], ["C", 0.9994, 0.3308, 0.5704], ["Si", 0.1675, 0.666, 0.5302], ["Si", 0.3334, 0.9998, 0.5305], ["Si", 0.1669, 0.1664, 0.5307], ["Si", 0.3337, 0.5004, 0.5313], ["Si", 0.5004, 0.8334, 0.5308], ["Si", 0.5001, 0.3331, 0.5313], ["Si", 0.6656, 0.6673, 0.5307], ["Si", 0.8337, 0.0004, 0.5302], ["Si", 0.6671, 0.1677, 0.5305], ["Si", 0.8334, 0.5, 0.5301], ["Si", 1.0, 0.8328, 0.5293], ["Si", 0.0003, 0.3328, 0.5304], ["C", 0.1667, 0.5, 0.5169], ["C", 0.3333, 0.8333, 0.5169], ["C", 0.1667, 1.0, 0.5169], ["C", 0.3333, 0.3333, 0.5169], ["C", 0.5, 0.6667, 0.5169], ["C", 0.5, 0.1667, 0.5169], ["C", 0.6667, 0.5, 0.5169], ["C", 0.8333, 0.8333, 0.5169], ["C", 0.6667, 1.0, 0.5169], ["C", 0.8333, 0.3333, 0.5169], ["C", 0.0, 0.6667, 0.5169], ["C", 0.0, 0.1667, 0.5169], ["Si", 0.1667, 0.5, 0.4765], ["Si", 0.3333, 0.8333, 0.4765], ["Si", 0.1667, 1.0, 0.4765], ["Si", 0.3333, 0.3333, 0.4765], ["Si", 0.5, 0.6667, 0.4765], ["Si", 0.5, 0.1667, 0.4765], ["Si", 0.6667, 0.5, 0.4765], ["Si", 0.8333, 0.8333, 0.4765], ["Si", 0.6667, 1.0, 0.4765], ["Si", 0.8333, 0.3333, 0.4765], ["Si", 0.0, 0.6667, 0.4765], ["Si", 0.0, 0.1667, 0.4765], ["C", 0.1667, 0.6667, 0.4631], ["C", 0.3333, 0.0, 0.4631], ["C", 0.1667, 0.1667, 0.4631], ["C", 0.3333, 0.5, 0.4631], ["C", 0.5, 0.8333, 0.4631], ["C", 0.5, 0.3333, 0.4631], ["C", 0.6667, 0.6667, 0.4631], ["C", 0.8333, 0.0, 0.4631], ["C", 0.6667, 0.1667, 0.4631], ["C", 0.8333, 0.5, 0.4631], ["C", 0.0, 0.8333, 0.4631], ["C", 0.0, 0.3333, 0.4631], ["Si", 0.1667, 0.6667, 0.4229], ["Si", 0.3333, 0.0, 0.4229], ["Si", 0.1667, 0.1667, 0.4229], ["Si", 0.3333, 0.5, 0.4229], ["Si", 0.5, 0.8333, 0.4229], ["Si", 0.5, 0.3333, 0.4229], ["Si", 0.6667, 0.6667, 0.4229], ["Si", 0.8333, 0.0, 0.4229], ["Si", 0.6667, 0.1667, 0.4229], ["Si", 0.8333, 0.5, 0.4229], ["Si", 0.0, 0.8333, 0.4229], ["Si", 0.0, 0.3333, 0.4229], ["C", 1.0, 0.5, 0.4096], ["C", 0.1667, 0.8333, 0.4096], ["C", 0.0, 0.0, 0.4096], ["C", 0.1667, 0.3333, 0.4096], ["C", 0.3333, 0.6667, 0.4096], ["C", 0.3333, 0.1667, 0.4096], ["C", 0.5, 0.5, 0.4096], ["C", 0.6667, 0.8333, 0.4096], ["C", 0.5, 1.0, 0.4096], ["C", 0.6667, 0.3333, 0.4096], ["C", 0.8333, 0.6667, 0.4096], ["C", 0.8333, 0.1667, 0.4096], ["Si", 1.0, 0.5, 0.3692], ["Si", 0.1667, 0.8333, 0.3692], ["Si", 0.0, 0.0, 0.3692], ["Si", 0.1667, 0.3333, 0.3692], ["Si", 0.3333, 0.6667, 0.3692], ["Si", 0.3333, 0.1667, 0.3692], ["Si", 0.5, 0.5, 0.3692], ["Si", 0.6667, 0.8333, 0.3692], ["Si", 0.5, 1.0, 0.3692], ["Si", 0.6667, 0.3333, 0.3692], ["Si", 0.8333, 0.6667, 0.3692], ["Si", 0.8333, 0.1667, 0.3692], ["C", 0.1667, 0.6667, 0.3558], ["C", 0.3333, 0.0, 0.3558], ["C", 0.1667, 0.1667, 0.3558], ["C", 0.3333, 0.5, 0.3558], ["C", 0.5, 0.8333, 0.3558], ["C", 0.5, 0.3333, 0.3558], ["C", 0.6667, 0.6667, 0.3558], ["C", 0.8333, 0.0, 0.3558], ["C", 0.6667, 0.1667, 0.3558], ["C", 0.8333, 0.5, 0.3558], ["C", 0.0, 0.8333, 0.3558], ["C", 0.0, 0.3333, 0.3558], ["H", 0.1667, 0.6667, 0.333], ["H", 0.3333, 0.0, 0.333], ["H", 0.1667, 0.1667, 0.333], ["H", 0.3333, 0.5, 0.333], ["H", 0.5, 0.8333, 0.333], ["H", 0.5, 0.3333, 0.333], ["H", 0.6667, 0.6667, 0.333], ["H", 0.8333, 0.0, 0.333], ["H", 0.6667, 0.1667, 0.333], ["H", 0.8333, 0.5, 0.333], ["H", 0.0, 0.8333, 0.333], ["H", 0.0, 0.3333, 0.333], ["Si", 0.0003, 0.5058, 0.9986], ["Si", 0.1683, 0.8365, 0.9976], ["Si", 0.0007, 0.9992, 0.9981], ["Si", 0.1663, 0.3335, 0.9985], ["Si", 0.3324, 0.6667, 0.9972], ["Si", 0.3342, 0.1695, 0.0002], ["Si", 0.4995, 0.5009, 0.0003], ["Si", 0.667, 0.8373, 0.9997], ["Si", 0.4998, 0.002, 0.001], ["Si", 0.6692, 0.3357, 0.0014], ["Si", 0.8324, 0.6681, 0.9978], ["Si", 0.8375, 0.1708, 0.0014], ["C", 0.1679, 0.6691, 0.0126], ["C", 0.3335, 0.002, 0.0128], ["C", 0.1663, 0.166, 0.013], ["C", 0.3324, 0.5001, 0.0128], ["C", 0.4982, 0.8335, 0.0129], ["C", 0.5001, 0.3349, 0.0141], ["C", 0.6649, 0.6693, 0.0124], ["C", 0.8337, 0.0004, 0.0134], ["C", 0.6674, 0.1673, 0.0141], ["C", 0.833, 0.5014, 0.0138], ["C", 0.9996, 0.8313, 0.0129], ["C", 0.0012, 0.3369, 0.0132], ["Si", 0.1673, 0.6677, 0.0527], ["Si", 0.3331, 0.0001, 0.0533], ["Si", 0.1668, 0.1668, 0.0531], ["Si", 0.3332, 0.5004, 0.053], ["Si", 0.4995, 0.8329, 0.0532], ["Si", 0.4999, 0.3339, 0.0538], ["Si", 0.6669, 0.6677, 0.0531], ["Si", 0.8339, 0.9999, 0.0534], ["Si", 0.6672, 0.167, 0.0539], ["Si", 0.8342, 0.5013, 0.0534], ["Si", 0.0004, 0.8332, 0.0528], ["Si", 0.0008, 0.3347, 0.0532], ["C", 0.1667, 0.5, 0.0669], ["C", 0.3333, 0.8333, 0.0669], ["C", 0.1667, 1.0, 0.0669], ["C", 0.3333, 0.3333, 0.0669], ["C", 0.5, 0.6667, 0.0669], ["C", 0.5, 0.1667, 0.0669], ["C", 0.6667, 0.5, 0.0669], ["C", 0.8333, 0.8333, 0.0669], ["C", 0.6667, 1.0, 0.0669], ["C", 0.8333, 0.3333, 0.0669], ["C", 0.0, 0.6667, 0.0669], ["C", 0.0, 0.1667, 0.0669], ["Si", 0.1667, 0.5, 0.1073], ["Si", 0.3333, 0.8333, 0.1073], ["Si", 0.1667, 1.0, 0.1073], ["Si", 0.3333, 0.3333, 0.1073], ["Si", 0.5, 0.6667, 0.1073], ["Si", 0.5, 0.1667, 0.1073], ["Si", 0.6667, 0.5, 0.1073], ["Si", 0.8333, 0.8333, 0.1073], ["Si", 0.6667, 1.0, 0.1073], ["Si", 0.8333, 0.3333, 0.1073], ["Si", 0.0, 0.6667, 0.1073], ["Si", 0.0, 0.1667, 0.1073], ["C", 0.1667, 0.6667, 0.1207], ["C", 0.3333, 0.0, 0.1207], ["C", 0.1667, 0.1667, 0.1207], ["C", 0.3333, 0.5, 0.1207], ["C", 0.5, 0.8333, 0.1207], ["C", 0.5, 0.3333, 0.1207], ["C", 0.6667, 0.6667, 0.1207], ["C", 0.8333, 0.0, 0.1207], ["C", 0.6667, 0.1667, 0.1207], ["C", 0.8333, 0.5, 0.1207], ["C", 0.0, 0.8333, 0.1207], ["C", 0.0, 0.3333, 0.1207], ["Si", 0.1667, 0.6667, 0.1609], ["Si", 0.3333, 0.0, 0.1609], ["Si", 0.1667, 0.1667, 0.1609], ["Si", 0.3333, 0.5, 0.1609], ["Si", 0.5, 0.8333, 0.1609], ["Si", 0.5, 0.3333, 0.1609], ["Si", 0.6667, 0.6667, 0.1609], ["Si", 0.8333, 0.0, 0.1609], ["Si", 0.6667, 0.1667, 0.1609], ["Si", 0.8333, 0.5, 0.1609], ["Si", 0.0, 0.8333, 0.1609], ["Si", 0.0, 0.3333, 0.1609], ["C", 1.0, 0.5, 0.1742], ["C", 0.1667, 0.8333, 0.1742], ["C", 0.0, 0.0, 0.1742], ["C", 0.1667, 0.3333, 0.1742], ["C", 0.3333, 0.6667, 0.1742], ["C", 0.3333, 0.1667, 0.1742], ["C", 0.5, 0.5, 0.1742], ["C", 0.6667, 0.8333, 0.1742], ["C", 0.5, 1.0, 0.1742], ["C", 0.6667, 0.3333, 0.1742], ["C", 0.8333, 0.6667, 0.1742], ["C", 0.8333, 0.1667, 0.1742], ["Si", 1.0, 0.5, 0.2145], ["Si", 0.1667, 0.8333, 0.2145], ["Si", 0.0, 0.0, 0.2145], ["Si", 0.1667, 0.3333, 0.2145], ["Si", 0.3333, 0.6667, 0.2145], ["Si", 0.3333, 0.1667, 0.2145], ["Si", 0.5, 0.5, 0.2145], ["Si", 0.6667, 0.8333, 0.2145], ["Si", 0.5, 1.0, 0.2145], ["Si", 0.6667, 0.3333, 0.2145], ["Si", 0.8333, 0.6667, 0.2145], ["Si", 0.8333, 0.1667, 0.2145], ["C", 0.1667, 0.6667, 0.228], ["C", 0.3333, 0.0, 0.228], ["C", 0.1667, 0.1667, 0.228], ["C", 0.3333, 0.5, 0.228], ["C", 0.5, 0.8333, 0.228], ["C", 0.5, 0.3333, 0.228], ["C", 0.6667, 0.6667, 0.228], ["C", 0.8333, 0.0, 0.228], ["C", 0.6667, 0.1667, 0.228], ["C", 0.8333, 0.5, 0.228], ["C", 0.0, 0.8333, 0.228], ["C", 0.0, 0.3333, 0.228], ["H", 0.1667, 0.6667, 0.2508], ["H", 0.3333, 0.0, 0.2508], ["H", 0.1667, 0.1667, 0.2508], ["H", 0.3333, 0.5, 0.2508], ["H", 0.5, 0.8333, 0.2508], ["H", 0.5, 0.3333, 0.2508], ["H", 0.6667, 0.6667, 0.2508], ["H", 0.8333, 0.0, 0.2508], ["H", 0.6667, 0.1667, 0.2508], ["H", 0.8333, 0.5, 0.2508], ["H", 0.0, 0.8333, 0.2508], ["H", 0.0, 0.3333, 0.2508], ["O", 0.665, 0.0431, 0.9158], ["Ge", 0.6275, 0.5507, 0.7074], ["Ge", 0.896, 0.5712, 0.8727], ["Ge", 0.7088, 0.5324, 0.773], ["Ge", 0.8496, 0.4414, 0.6435], ["O", 0.5117, 0.0132, 0.6184], ["O", 0.139, 0.2042, 0.8503], ["O", 0.5195, 0.3197, 0.9152], ["O", 0.7725, 0.1538, 0.8616], ["O", 0.5171, 0.4155, 0.7788], ["O", 0.1585, 0.3213, 0.6194], ["Ca", 0.942, 0.8804, 0.7036], ["O", 0.0363, 0.6689, 0.8461], ["O", 0.0737, 0.4661, 0.7865], ["Ge", 0.8881, 0.3547, 0.777], ["Ca", 0.9901, 0.6851, 0.9351], ["Ca", 0.5036, 0.4459, 0.8798], ["O", 0.073, 0.9026, 0.6649], ["O", 0.8494, 0.3284, 0.6696], ["Ge", 0.169, 0.6203, 0.764], ["O", 0.8103, 0.208, 0.8005], ["O", 0.6603, 0.8542, 0.9637], ["O", 0.936, 0.6169, 0.6599], ["O", 0.3524, 0.1824, 0.9645], ["O", 0.4736, 0.0509, 0.8029], ["Ca", 0.4914, 0.3166, 0.649], ["O", 0.43, 0.2119, 0.7344], ["O", 0.3353, 0.6587, 0.963], ["O", 0.9941, 0.2635, 0.9056], ["O", 0.3052, 0.6138, 0.7431], ["O", 0.4629, 0.4907, 0.7262], ["Ge", 0.3112, 0.3172, 0.8215], ["O", 0.6914, 0.356, 0.6206], ["Ca", 0.334, 0.9861, 0.7596], ["O", 0.2255, 0.0934, 0.9009], ["O", 0.346, 0.8046, 0.8444], ["O", 0.6573, 0.3285, 0.9667], ["O", 0.8296, 0.8551, 0.8439], ["Ge", 0.2314, 0.1159, 0.865], ["O", 0.7512, 0.5685, 0.7364], ["Ca", 0.1744, 0.4357, 0.87], ["O", 0.8988, 0.7249, 0.8916], ["Ge", 0.9862, 0.7845, 0.6373], ["Ca", 0.1005, 0.1541, 0.9313], ["Ca", 0.3343, 0.9976, 0.9298], ["O", 0.6454, 0.4339, 0.6848], ["O", 0.9832, 0.5194, 0.897], ["O", 0.8284, 0.1645, 0.9661], ["Ge", 0.3953, 0.344, 0.7495], ["O", 0.104, 0.4795, 0.6973], ["O", 0.9972, 0.9944, 0.9645], ["Ge", 0.7546, 0.0232, 0.644], ["Ge", 0.8032, 0.8134, 0.8803], ["O", 0.5025, 0.5005, 0.6208], ["O", 0.2733, 0.7757, 0.786], ["Ca", 0.6013, 0.6866, 0.8256], ["O", 0.6852, 0.8644, 0.6203], ["O", 0.9518, 0.0518, 0.7331], ["O", 0.7588, 0.6838, 0.793], ["O", 0.8201, 0.6596, 0.9643], ["Ca", 0.6504, 0.2452, 0.8305], ["Ge", 0.5036, 0.9504, 0.6984], ["Ca", 0.9479, 0.2304, 0.7045], ["Ge", 0.2009, 0.8091, 0.862], ["O", 0.1602, 0.3275, 0.9646], ["O", 0.1752, 0.9505, 0.8469], ["O", 0.2954, 0.2249, 0.6805], ["O", 0.1396, 0.8067, 0.6167], ["O", 0.5607, 0.9851, 0.7326], ["O", 0.3359, 0.678, 0.6207], ["Ge", 0.0678, 0.0831, 0.7626], ["Ge", 0.5154, 0.3391, 0.9504], ["O", 0.8748, 0.984, 0.8974], ["O", 0.337, 0.7841, 0.6935], ["O", 0.3222, 0.1475, 0.6198], ["O", 0.4415, 0.0678, 0.6841], ["O", 0.6991, 0.7217, 0.6928], ["O", 0.8293, 0.6702, 0.6172], ["Ca", 0.1716, 0.4903, 0.6479], ["O", 0.4008, 0.2411, 0.8489], ["O", 0.3829, 0.4864, 0.8403], ["O", 0.7797, 0.4308, 0.7885], ["O", 0.8943, 0.0597, 0.6677], ["Ca", 0.8995, 0.4985, 0.7091], ["O", 0.1459, 0.9891, 0.7773], ["Ge", 0.8276, 0.1262, 0.8942], ["O", 0.1779, 0.8471, 0.9634], ["Ca", 0.4912, 0.6517, 0.9308], ["O", 0.5704, 0.8503, 0.8033], ["O", 0.3664, 0.5553, 0.6788], ["O", 0.9925, 0.4863, 0.6179], ["Ca", 0.986, 0.8372, 0.8101], ["O", 0.9975, 0.5142, 0.9647], ["Ca", 0.7281, 0.0154, 0.767], ["Ge", 0.3217, 0.1149, 0.7032], ["O", 0.5119, 0.0081, 0.9651], ["O", 0.7281, 0.4658, 0.8573], ["O", 0.315, 0.4801, 0.9051], ["Ca", 0.8972, 0.0951, 0.8307], ["O", 0.5015, 0.4877, 0.9647], ["O", 0.8279, 0.1636, 0.6187], ["O", 0.8592, 0.2982, 0.7418], ["O", 0.0443, 0.6424, 0.7454], ["Ca", 0.3314, 0.8944, 0.6461], ["Ge", 0.6738, 0.0198, 0.9518], ["Ca", 0.5518, 0.683, 0.6517], ["O", 0.2092, 0.2694, 0.7551], ["Ca", 0.1265, 0.1292, 0.6462], ["O", 0.2305, 0.8171, 0.8979], ["Ca", 0.1292, 0.4725, 0.9344], ["Ge", 0.4231, 0.8731, 0.8103], ["O", 0.986, 0.9547, 0.6166], ["Ge", 0.2853, 0.6002, 0.7057], ["O", 0.599, 0.9395, 0.6678], ["O", 0.1833, 0.9701, 0.7201], ["O", 0.9359, 0.0356, 0.7893], ["O", 0.6212, 0.6945, 0.8866]]}, "definitions": "The barrier for holes is the channel's valence edge less the insulator's, and that for electrons is the insulator's conduction edge less the channel's. By our own rule, the glass's valence edge passes over one filled level for every 20 anions, which in oxides usually puts it 0.2 to 0.7 eV under the highest, and with nitrogen can put it further. Its conduction edge passes over up to as many empty levels that are spread over fewer than ten atoms.", "run_times": ["r²SCAN and HSE06 on the channel's crystal (8 atoms): 8 s on 16 vCPUs (Intel Xeon).", "melt, quench and vibrations of the glass with PET-MAD, 6 runs (115 atoms): 1,063 to 2,208 s each on 4 vCPUs (AMD EPYC, Intel Xeon).", "r²SCAN relaxation of the glass in the DFT code, 6 runs (115 atoms): 209 to 1,863 s each on 16 vCPUs (Intel Xeon).", "levels of the glass in the DFT code, once with HSE06 and twice with dielectric-dependent PBE0, 6 runs (115 atoms): 537 to 1,108 s each on 16 vCPUs (Intel Xeon).", "melt and quench of the insulator on the channel with PET-MAD, 10 runs (285 atoms): 539 to 1,440 s each on 16 vCPUs (AMD EPYC, Intel Xeon).", "r²SCAN relaxation of the stack in the DFT code, 10 runs (381 atoms): 251 to 680 s each on 16 vCPUs (Intel Xeon)."]}